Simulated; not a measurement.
{"what": "the O 1s and Al 2p XPS lines at a defect", "defect": "interstitial H", "place": "3.5 Å into the amorphous SiO₂ from interface 2, amorphous Al₂O₃ over amorphous SiO₂", "stack": "amorphous Al₂O₃ on amorphous SiO₂", "series": ["XPS lines: interstitial H in a stack of amorphous Al₂O₃ on amorphous SiO₂, by its depth at interface 2, amorphous Al₂O₃ over amorphous SiO₂"], "model": "The clean cell has 235 atoms and is 11.0 × 11.0 Å in the plane. It repeats 11 Å of amorphous Al₂O₃ and 13 Å of amorphous SiO₂, with no vacuum. The periodic stack has 11 Å of amorphous Al₂O₃ and 13 Å of amorphous SiO₂, with two abrupt interfaces and no hydrogen. Both glasses were melted and quenched together, with walls to keep their cations from mixing, on the learned potential NEP89, and then annealed on the learned potential PET-MAD, while a restraint kept the layers from polarising along the normal. This one was chosen from 8 that r²SCAN relaxed, by their energies, gaps, built-in fields and odd coordinations. r²SCAN aged it by keeping whichever of 140 local disturbances lowered it, and relaxed its atoms and its period at a fixed area. It is one model of many possible local structures.", "method": "XPS binding energies by ΔSCF in VASP 6.6.1, with plane waves to 420 eV and PAW potentials, in the screened hybrid HSE06, the meta-GGA r²SCAN and the GGA PBEsol, each self-consistent. A binding energy is the total energy with one core electron taken from one atom, less the ground state's, with the atoms held. The valence electrons relax about the hole. The hole is spherical and has no spin, and the other core electrons are frozen, so there are no multiplets, spin–orbit splittings, satellites or widths. The structures were relaxed beforehand in our DFT code's HSE06. The runs have the one k-point (¼, ¼, ¼). The electron leaves the cell, and the hole's periodic images are removed by this study's own solution of Komsa and Pasquarello's model, with the layers' calculated optical permittivities. That leaves a lone hole at its nearest interface, with the thick layer on each side going on for ever, and with any layer of under 8.5 Å between them as it is. No layer has free carriers. The defect has the lowest form that a search found near its site, from starts that were built by rule or proposed by learned potentials. It's named as it was built, and its bonds show what it became. Only a few of the added and near atoms have a hole. Most near ones were picked for a bond to an added atom or for the largest change of their potential in our DFT code, so they aren't typical. Each charge has the spin that a search for lower electronic states found in our DFT code, and keeps it with the hole. Of the charges that stayed at the defect, those given are up to three that HSE06 has lowest as the Fermi level crosses the gap of amorphous Al₂O₃, with the one at its top, and the neutral one of a bare O vacancy. None under −4 was tried, and those over +4 only for some impurities and added protons. The defect's own images are removed by that model too, with static permittivities, and its cell is lined up with the clean stack at the far atoms. The PAW files are Al_GW, H, O and Si_GW. VASP's warning from BRMIX comes once, as a charged cell's run starts from neutral atoms' densities, and is harmless there. Where mixing didn't settle, a run went on by direct minimisation, and any error from FEXCP is that first try's.", "known_errors": "Against measurements, this study's HSE06 values (r²SCAN's at metals) were off on average by 0.32 eV (28.4%) in 55 shifts of atoms at interfaces or defects (with the right sign in 50 of the 51 of 0.3 eV or more), 0.33 eV (12.1%) in 16 shifts between layers (with the right sign in 16 of the 16 of 0.3 eV or more) and 0.42 eV (42% of a typical shift of 1 eV) in 38 lines counted from another element's or from a metal's Fermi level. Our marks are 25% with nine right signs in ten for each of the first two groups, and 0.5 eV for the third. By those, the first misses. Without GeO₂'s values, whose miss led us to change Ge's PAW file, the first group was 0.29 eV (26.6%) off, and the first misses. 49 more measured values have no calculated one. A measured peak's assignment to a bonding is itself often inferred, and some were measured on another shell, as Ga's and Ge's 3d. Of the shifts in the first two groups, O's 12 were 0.50 eV (32.1%) off. As a test of the frozen core, HSE06's shifts between gas molecules were set against all-electron ΔSCF in PySCF: O 1s was, on average over 15 shifts, 0.02 eV (1%) off; Al 2p was, on average over 2 shifts, 0.15 eV (12%) off. In r²SCAN, a cell of twice the area moved six shifts in three clean stacks by up to 0.04 eV (4% of a shift of 1 eV), and a 4 × 4 mesh of k-points by up to 0.01. A shift between two layers includes this model's interface dipole. Its error can only be judged from the band offsets, which have the functional's own error too. Over this study's defects the size checks average 0.02, 0.03 and 0.07 eV at charges 0, ±1 and ±2 (about 9, 3 and 6% of the initial-state changes), though far-reaching forms have none. At ±3 and ±4, where few have one, the correction for the defect's images averages 0.4 eV (25%). No higher charge has one, so those are the least sure. ", "notes": ["With the defect in charge +1, 7 bonds beyond the defect's own atoms have formed or broken, so the changes include a rearrangement of the stack.", "With the defect in charge −1, 5 bonds beyond the defect's own atoms have formed or broken, so the changes include a rearrangement of the stack."], "conventions": "A shift is positive where the binding energy is higher, and counts from a layer's mean line in the clean stack: O 1s and Al 2p from that of the amorphous Al₂O₃. A mean line is that of the layer's regular inner atoms, with their mean initial state and the mean screening of up to three of them. A shift's initial-state part is that of the core's Kohn–Sham level in the ground state, and its final-state part is the rest, which comes from how the hole is screened. Each binding energy is calculated as a difference from the same line in a gas, and put on an absolute scale by the measured O 1s at 539.9 eV in H₂O (as given in Huang, J. Chem. Theory Comput., 20, 7990, 2024) and Al 2p at 79.33 eV in Al(C₅H₇O₂)₃ (as given in Schaaf, Lawrence Berkeley Laboratory preprint LBL-4176, 1975, on an old scale that is probably about 0.2 eV low). A shift uses no measured value. The valence edge of amorphous Al₂O₃ is its bulk's, at the layer's middle in the clean stack, in each functional's own bands, and a crystal's includes spin–orbit coupling. Its distance from this cell's last filled level is our DFT code's, with r²SCAN's for PBEsol. A measurement from the Fermi level is higher by that level's height over the edge. An IAO charge is an atom's charge in our DFT code's intrinsic atomic orbitals, in HSE06, without the hole. Atoms keep their numbers in the clean stack. A depth counts from the plane that divides two layers, which an interface's own atoms can lie on either side of. Interface 1 is amorphous Al₂O₃ under amorphous SiO₂. Interface 2 is amorphous Al₂O₃ over amorphous SiO₂. Added atoms follow the last. A change is an atom's binding energy with the defect, less its own in the clean stack. Places in Å count from the defect's centre, with z across the layers. In the model of the images the defect is three Gaussian charges of either sign, at that centre and 4 Å above and below it, which add up to its own and are fitted to the far atoms' levels. A size check is what a cell of twice the area, relaxed again, would add to a line's initial-state part, going by the potential at that atom in our DFT code's HSE06. The values don't include it.", "mean_lines_of_the_clean_stack": [{"line": "Al 2p", "layer": "amorphous Al₂O₃", "inner_atoms": 24, "of_which_a_hole_counts_in_the_mean": 3, "shift_eV": "the zero", "Al 2p binding energy from the valence edge of amorphous Al₂O₃, eV": {"HSE06": 72.06, "r²SCAN": 72.88, "PBEsol": 73.17}, "standard_deviation_of_their_initial_state_shifts_in_PBEsol_eV": 0.43, "slope_of_the_layer's_initial_state_shifts_along_z_in_PBEsol_eV_per_nm": -0.09, "part of the line that is screening by the other layers, in the continuum model, eV": 0.03}, {"line": "O 1s", "layer": "amorphous Al₂O₃", "inner_atoms": 36, "of_which_a_hole_counts_in_the_mean": 3, "shift_eV": "the zero", "O 1s binding energy from the valence edge of amorphous Al₂O₃, eV": {"HSE06": 528.57, "r²SCAN": 529.46, "PBEsol": 529.8}, "standard_deviation_of_their_initial_state_shifts_in_PBEsol_eV": 0.51, "slope_of_the_layer's_initial_state_shifts_along_z_in_PBEsol_eV_per_nm": -0.09, "part of the line that is screening by the other layers, in the continuum model, eV": 0.03}, {"line": "O 1s", "layer": "amorphous SiO₂", "inner_atoms": 33, "of_which_a_hole_counts_in_the_mean": 3, "shift_eV": {"HSE06": 0.68, "r²SCAN": 0.68, "PBEsol": 0.68}, "O 1s binding energy from the valence edge of amorphous Al₂O₃, eV": {"HSE06": 529.25, "r²SCAN": 530.14, "PBEsol": 530.48}, "standard_deviation_of_their_initial_state_shifts_in_PBEsol_eV": 0.16, "slope_of_the_layer's_initial_state_shifts_along_z_in_PBEsol_eV_per_nm": -0.02, "part of the line that is screening by the other layers, in the continuum model, eV": -0.04}], "the_same_atoms_in_the_clean_stack": [{"atom": "O202", "place": "0.7 Å into the amorphous SiO₂ from interface 2", "bonds_angstrom": {"Si155": 1.623, "Al12": 1.687}, "bond_angles_degrees": [137], "iao_charge": -0.93, "O 1s shift, eV": {"HSE06": 0.22, "r²SCAN": 0.22, "PBEsol": 0.19}, "parts_of_PBEsol's_shift_eV": {"initial_state": -0.11, "final_state": 0.3}}, {"atom": "Al5", "place": "1.6 Å into the amorphous Al₂O₃ from interface 2", "bonds_angstrom": {"O87": 1.752, "O79": 1.764, "O99": 1.791, "O100": 1.844}, "iao_charge": 1.37, "Al 2p shift, eV": {"HSE06": 0.62, "r²SCAN": 0.6, "PBEsol": 0.58}, "parts_of_PBEsol's_shift_eV": {"initial_state": 0.51, "final_state": 0.07}}, {"atom": "O89", "place": "3.0 Å into the amorphous Al₂O₃ from interface 2", "bonds_angstrom": {"Al51": 1.724, "Al43": 1.729}, "bond_angles_degrees": [124], "iao_charge": -0.95, "O 1s shift, eV": {"HSE06": -0.77, "r²SCAN": -0.75, "PBEsol": -0.73}, "parts_of_PBEsol's_shift_eV": {"initial_state": -0.59, "final_state": -0.14}}], "with_the_defect": [{"charge": "+1", "net_spin_moment_mu_B": 0, "Fermi levels at which our DFT code's HSE06 has it lowest of the charges that stayed at the defect, in eV over the valence edge of amorphous Al₂O₃ where that layer comes nearest, in a gap of 5.44 eV": [0.0, 3.68], "place": "0.1 Å into the amorphous Al₂O₃ from interface 2", "new_bonds_angstrom": {"Al5–O89": 2.09, "Al12–O102": 1.9, "Al12–O227": 1.92, "Al35–O59": 1.83, "O202–H236": 1.02}, "broken_bonds_angstrom": {"Al12–O114": 3.14, "Al35–O227": 3.02, "Al37–O197": 2.7}, "atoms_with_a_hole": [{"atom": "O202", "which": "bonded to the added H", "place": "0.5 Å into the amorphous SiO₂ from interface 2", "bonds_angstrom": {"H236": 1.022, "Si155": 1.746, "Al12": 1.853}, "bond_angles_degrees": [97, 105, 135], "iao_charge": -0.79, "O 1s shift, eV": {"HSE06": 2.63, "r²SCAN": 2.61, "PBEsol": 2.48}, "parts_of_PBEsol's_shift_eV": {"initial_state": 2.06, "final_state": 0.42}, "change_eV": {"HSE06": 2.41, "r²SCAN": 2.39, "PBEsol": 2.29}, "parts_of_PBEsol's_change_eV": {"initial_state": 2.18, "final_state": 0.11}}, {"atom": "Al5", "which": "4.6 Å from the defect's centre", "place": "1.8 Å into the amorphous Al₂O₃ from interface 2", "bonds_angstrom": {"O87": 1.77, "O79": 1.788, "O100": 1.874, "O99": 2.018, "O89": 2.086}, "iao_charge": 1.33, "Al 2p shift, eV": {"HSE06": 1.25, "r²SCAN": 1.24, "PBEsol": 1.16}, "parts_of_PBEsol's_shift_eV": {"initial_state": 1.16, "final_state": 0.0}, "change_eV": {"HSE06": 0.63, "r²SCAN": 0.64, "PBEsol": 0.59}, "parts_of_PBEsol's_change_eV": {"initial_state": 0.65, "final_state": -0.06}}, {"atom": "O89", "which": "3.9 Å from the defect's centre", "place": "2.7 Å into the amorphous Al₂O₃ from interface 2", "bonds_angstrom": {"Al43": 1.805, "Al51": 1.812, "Al5": 2.086}, "bond_angles_degrees": [113, 119, 123], "iao_charge": -0.9, "O 1s shift, eV": {"HSE06": 0.62, "r²SCAN": 0.62, "PBEsol": 0.59}, "parts_of_PBEsol's_shift_eV": {"initial_state": 0.8, "final_state": -0.21}, "change_eV": {"HSE06": 1.39, "r²SCAN": 1.37, "PBEsol": 1.32}, "parts_of_PBEsol's_change_eV": {"initial_state": 1.39, "final_state": -0.07}}], "near_atoms_angstrom": {"H236": [0.0, 0.0, 0.0], "O202": [-0.32, -0.75, -0.62], "O114": [0.62, 0.91, 1.01], "Al12": [0.49, -2.14, 0.29], "Si155": [-1.95, -0.33, -1.06], "Si135": [1.72, 1.66, 0.1], "O197": [-2.46, 0.49, 0.23], "O234": [0.05, -1.7, 1.97], "O120": [2.16, -1.45, 0.94], "O68": [2.67, 0.55, -0.6], "Al51": [-0.01, 1.16, 2.67], "O229": [1.05, 2.54, -1.05], "O63": [-1.87, 0.56, -2.4], "O100": [-1.23, 3.02, 0.17], "O91": [-2.78, -1.67, -1.2], "O227": [-1.02, -3.31, 0.03], "Si163": [3.42, -0.59, 0.29], "O89": [0.21, 2.96, 2.58], "Al5": [-1.29, 4.11, 1.7]}, "PBEsol's initial-state changes of the near atoms' lines, with no hole, eV": {"O202 1s": 2.18, "O114 1s": -0.4, "Al12 2p": 1.24, "Si155 2p": 0.82, "Si135 2p": -0.17, "O197 1s": 0.0, "O234 1s": 0.37, "O120 1s": 0.15, "O68 1s": -0.14, "Al51 2p": 0.65, "O229 1s": 0.12, "O63 1s": 0.76, "O100 1s": 0.35, "O91 1s": 0.5, "O227 1s": 0.18, "Si163 2p": 0.07}}, {"charge": "−1", "net_spin_moment_mu_B": 0, "Fermi levels at which our DFT code's HSE06 has it lowest of the charges that stayed at the defect, in eV over the valence edge of amorphous Al₂O₃ where that layer comes nearest, in a gap of 5.44 eV": [3.69, 5.44], "place": "2.2 Å into the amorphous Al₂O₃ from interface 2", "new_bonds_angstrom": {"Al5–H236": 1.67, "Al36–O89": 1.88, "Al44–O175": 2.1, "Al51–H236": 1.88}, "broken_bonds_angstrom": {"Al30–O194": 2.89, "Al36–O175": 3.2, "Al37–O197": 2.94}, "atoms_with_a_hole": [{"atom": "O202", "which": "4.7 Å from the defect's centre", "place": "0.8 Å into the amorphous SiO₂ from interface 2", "bonds_angstrom": {"Si155": 1.629, "Al12": 1.685}, "bond_angles_degrees": [124], "iao_charge": -0.93, "O 1s shift, eV": {"HSE06": -0.49, "r²SCAN": -0.49, "PBEsol": -0.49}, "parts_of_PBEsol's_shift_eV": {"initial_state": -0.82, "final_state": 0.33}, "change_eV": {"HSE06": -0.71, "r²SCAN": -0.71, "PBEsol": -0.68}, "parts_of_PBEsol's_change_eV": {"initial_state": -0.7, "final_state": 0.02}, "size_check_eV": 0.08}, {"atom": "Al5", "which": "bonded to the added H", "place": "1.6 Å into the amorphous Al₂O₃ from interface 2", "bonds_angstrom": {"H236": 1.675, "O87": 1.785, "O79": 1.815, "O100": 1.953, "O99": 1.957}, "iao_charge": 1.22, "Al 2p shift, eV": {"HSE06": -0.34, "r²SCAN": -0.34, "PBEsol": -0.36}, "parts_of_PBEsol's_shift_eV": {"initial_state": -0.19, "final_state": -0.17}, "change_eV": {"HSE06": -0.96, "r²SCAN": -0.94, "PBEsol": -0.94}, "parts_of_PBEsol's_change_eV": {"initial_state": -0.7, "final_state": -0.24}, "size_check_eV": 0.1}, {"atom": "O89", "which": "2.3 Å from the defect's centre", "place": "3.7 Å into the amorphous Al₂O₃ from interface 2", "bonds_angstrom": {"Al43": 1.768, "Al51": 1.785, "Al36": 1.881}, "bond_angles_degrees": [94, 128, 129], "iao_charge": -0.91, "O 1s shift, eV": {"HSE06": -0.45, "r²SCAN": -0.45, "PBEsol": -0.42}, "parts_of_PBEsol's_shift_eV": {"initial_state": -0.39, "final_state": -0.03}, "change_eV": {"HSE06": 0.32, "r²SCAN": 0.3, "PBEsol": 0.3}, "parts_of_PBEsol's_change_eV": {"initial_state": 0.2, "final_state": 0.1}, "size_check_eV": 0.05}], "near_atoms_angstrom": {"H236": [0.0, 0.0, 0.0], "Al5": [-0.89, 1.3, -0.58], "Al51": [0.64, -1.58, 0.81], "O89": [1.74, -0.34, 1.47], "O100": [-0.77, 0.28, -2.24], "O114": [1.3, -1.89, -0.94], "O82": [-1.12, -1.98, 1.06], "O87": [-1.77, 1.5, 0.95], "O79": [0.38, 2.59, -0.54], "O221": [-2.76, -0.41, -0.68], "Al43": [3.0, 0.59, 0.65], "Al27": [-2.33, -2.1, -0.29], "Si135": [2.34, -1.06, -1.92], "Al42": [-1.01, 1.79, 2.49], "O192": [0.73, 2.22, 2.43], "O229": [1.68, -0.1, -2.98], "Al37": [-2.54, 0.29, -2.32], "O202": [0.34, -3.61, -3.04]}, "PBEsol's initial-state changes of the near atoms' lines, with no hole, eV": {"Al5 2p": -0.7, "Al51 2p": -0.13, "O89 1s": 0.2, "O100 1s": -0.97, "O114 1s": -0.31, "O82 1s": -0.71, "O87 1s": -0.88, "O79 1s": -0.64, "O221 1s": -0.34, "Al43 2p": 0.07, "Al27 2p": -0.84, "Si135 2p": -0.37, "Al42 2p": -0.65, "O192 1s": -0.43, "O229 1s": -0.53, "Al37 2p": -0.76}}], "agreement_of_the_functionals_on_the_changes": {"margin": 0.1, "all methods": {"on_each_atom's_sign": {"agree": 6, "disagree": 0}, "on_each_pair's_order": {"agree": 15, "disagree": 0}}, "r²SCAN against HSE06": {"on_each_atom's_sign": {"agree": 6, "disagree": 0}, "on_each_pair's_order": {"agree": 15, "disagree": 0}, "mean_difference": -0.005, "mean_absolute_difference_as_percent_of_the_mean_size": 1.4, "mean_absolute_difference_in_changes_between_atoms_as_percent_of_their_mean_size": 1.3}, "PBEsol against HSE06": {"on_each_atom's_sign": {"agree": 6, "disagree": 0}, "on_each_pair's_order": {"agree": 15, "disagree": 0}, "mean_difference": -0.0333, "mean_absolute_difference_as_percent_of_the_mean_size": 4.7, "mean_absolute_difference_in_changes_between_atoms_as_percent_of_their_mean_size": 4.4}}, "median minutes for one hole on 32 CPUs, with each functional starting from the last one's orbitals": {"PBEsol": 2.6, "r²SCAN": 3.1, "HSE06": 12.8}, "run_times": ["single points of the ground state in VASP, in PBEsol, then r²SCAN, then HSE06, 3 runs (235 to 236 atoms): 1,501 to 1,848 s each on 32 vCPUs (AMD EPYC).", "single points with a core hole in VASP, in PBEsol, then r²SCAN, then HSE06, 18 runs (235 to 236 atoms): 725 to 1,622 s each on 32 vCPUs (AMD EPYC, Intel Xeon)."]}